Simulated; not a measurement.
{"formula": "Rb2CeSm2Se6", "space_group": "C2/m", "property": "effective masses", "method": {"name": "r²SCAN+rVV10 without spin–orbit coupling or phonons, as the bare bands' conductivity masses, averaged over each edge's carriers at 300 K", "program": "Our DFT code and BoltzTraP2 26.3.1"}, "notes": ["A carrier's mass is the harmonic mean over directions.", "The distance to the next band is the least at one k-point, among the states within 0.1 eV of the edge.", "A density-of-states mass gives the effective density of states at 300 K, and can lie under the conductivity mass where a band isn't parabolic.", "Real 4f levels, which are left out, can lie within the gap, and then take the place of a band edge.", "Values are capped at 50 mₑ. A heavier mass is only rough, and the interpolation's noise can make it far too light.", "Coordinates of k are in the reciprocal axes of the conventional cell.", "The remaining notes are on the crystal's structure and ground state.", "Sm is calculated as trivalent, with its 4f electrons held in the core, so their moment and levels are left out. Its PAW file is pslibrary's, regenerated with an added f projector that was set by agreement with VASP.", "r²SCAN leaves the 4f electron of trivalent Ce at the Fermi level, which can make an insulator a metal. A partly filled 4f shell has several states in r²SCAN, and a calculation can end in one that is up to 0.1 eV per atom above the lowest. Sm's empty 4f level may really lie below the conduction band, and narrow the gap.", "The gap in r²SCAN+rVV10 is typically 20 to 30% too narrow, by our tests."], "caution": "Some of these results are doubtful; see the notes after them.", "structure": {"cell": {"a": 7.319, "b": 12.653, "c": 8.396, "beta": 107.13}, "sites": [["Rb", "4g", 0, 0.1688, 0], ["Ce", "2c", 0, 0, 0.5], ["Sm", "4h", 0, 0.3336, 0.5], ["Se", "4i", 0.26, 0, 0.304], ["Se", "8j", 0.2299, 0.1636, 0.6964]], "relaxed_in": "r²SCAN+rVV10", "starting_structure": "a calculated one from the Alexandria database"}, "values": {"electron_mass_mₑ": "over 50", "electron_masses_by_direction_mₑ": {"along a": "over 50", "along b": "over 50", "normal to the ab plane": "over 50"}, "electron_density_of_states_mass_mₑ": 32, "effective_density_of_conduction_states_at_300_K_per_cm3": 4.6e+21, "conduction_bottom_at": "zone-boundary point k = (0.5, 0.5, −0.5)", "distance_to_the_next_conduction_band_eV": 0.15, "hole_mass_mₑ": 1.5, "hole_masses_by_direction_mₑ": {"along a": 0.96, "along b": 1.1, "normal to the ab plane": 9.9}, "hole_density_of_states_mass_mₑ": 3.6, "effective_density_of_valence_states_at_300_K_per_cm3": 1.7e+20, "valence_top_at": "Γ", "distance_to_the_next_valence_band_eV": 0.0}, "ground_state": {"method": "r²SCAN+rVV10", "program": "our DFT code", "energy_above_hull_meV_per_atom": 39, "magnetic_order_without_the_4f_moments_of_Sm": "none"}, "notes_on_the_results": {"notes": ["The conduction band comes within 0.02 eV of its bottom at Γ too.", "Electrons, whose edge lies at the zone-boundary point k = (0.5, 0.5, −0.5): 1500 mₑ along a, 1800 along b and 28000 normal to the ab plane, with a harmonic mean of 2400. Their band comes within 0.02 eV of that edge at Γ, where the gap counts as direct. Their density-of-states mass, with all bands and valleys, is 32.5 mₑ. At the edge's own wavevector, the next band lies 0.17 eV higher. Among the states within 0.1 eV of the edge, that vertical distance falls to about 0.15 eV.", "Two bands meet at the valence top, to within 5 meV.", "HSE06 puts a band edge in another valley, so the masses may differ from these.", "The gap of these bands, 1.17 eV, is well under HSE06's, 2.10, so their edges may be other states than the real ones, or have other shapes.", "The conduction band may be cerium's 4f, which r²SCAN misplaces.", "The remaining notes are on the crystal's structure and ground state.", "Its Ce comes out tetravalent, with no moment, which is doubtful in a compound without N, O, F or Cl: in our tests Ce was trivalent in all 30 such compounds that had a gap and a measured structure, though most of their formulas ask for that. So the real crystal, if it exists, may have moments on Ce, and then a narrower gap or none, whatever the method's usual error."], "on_the_method": {"known_error": "We have no test on bands as narrow as its electrons', whose masses depend strongly on the functional, and whose real carriers often hop as small polarons."}}, "run_times": {"this_property": ["Our DFT code, r²SCAN+rVV10 single point with band energies, 6 runs (11 atoms, 24 k-points): from 9 s (bands at 82 k-points) to 65 s (bands at 320 k-points) on 16 vCPUs (Intel Xeon), summing to 3.2 min.", "BoltzTraP2, band interpolation and Boltzmann transport (11 atoms, 13 bands, 664 irreducible k-points): 33 s on 4 vCPUs (AMD EPYC).", "Together these used 54 vCPU-minutes."]}}